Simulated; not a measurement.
{"subject": "Segregation of P in place of Co to the coincidence interface of B20 CoSi(001) with N-terminated TiN(111)", "series": ["Guests in place of Co at the coincidence interface of B20 CoSi(001) with N-terminated TiN(111), in which the guest changes", "P in place of Co at the interfaces of CoSi (B20), in which the other material or the faces that meet changes"], "method": "Plane-wave PAW r²SCAN, at a cutoff of 510 eV, with no spin–orbit coupling, zero-point energy or entropy. The periodic cell has 249 sites and one guest for every 1.15 nm² of the interface, 8.8 Å from its images. Its size is fixed, and its second interface, whose atoms are held, is 13.5 Å away across the CoSi. The learned potential PET-MAD proposed forms at the interface from 79 starts. r²SCAN relaxed 8 of those forms, mostly the likeliest to be lowest. The perfect crystal, in a cell of 128 sites, was searched likewise. Throughout, the perfect crystal included, the guest replaces one Co atom. It may prefer another sort of site, which isn't compared here. A guest beside a vacancy wasn't tried, and a large one may lie lower there. Nor was it tried on the sites of the TiN or inside that, where it may lie lower. Relaxations ran to 0.015 eV/Å, looser than the program's default, on 3 k-points with a Gaussian smearing of 0.25 eV. Each energy is a single point on 24 k-points, at a smearing of 0.15 eV, with a search for lower electronic states, extrapolated to no smearing. In those the program solves a few k-points and interpolates to the rest, which isn't its default, and the search's trials take a coarser mesh. The other cells' meshes are about as dense. The other methods are such single points on r²SCAN's lowest structures, scaled to their own volume of CoSi: PBEsol (480 eV, lengths × 1.0007) and RPBE (480 eV, lengths × 1.0174). Neighbours are an element's atoms up to 1.25 times as far as its nearest. A segregation energy is a form's energy less that of the guest's lowest form in the perfect crystal, so a negative one means that the interface binds it. The perfect crystal's lowest form was also relaxed in r²SCAN in a cell of 432 sites. That changes its lowest energy by -0.27 eV in r²SCAN, and the segregation energies count from there. PBEsol and RPBE take r²SCAN's change. Whether the guest would dissolve or precipitate isn't tested.", "known_errors": "In our tests on 6 cases at interfaces, twice the area moved the lowest segregation energy by 0.04 eV on average (8% of the mean size, and at most 0.11 eV), and the change in the work of separation by 0.07 eV on average (8% of the mean size, and at most 0.18 eV). Harder searches on other potentials found a form over 0.05 eV lower, in the bulk or at the interface, in none of 20 random cases, and on the faces in 4 of 20. None of those tests had a compound wire or SiO2. ", "lab_check": "Too few measurements could be compared to pass or fail our segregation energies at interfaces. Against the only one, a loosely measured enthalpy at Al's interface with Al₂O₃, r²SCAN bound the guest too weakly, by 57% of the measured size.", "clean_interface": {"method": "r²SCAN", "surface_cells_of_wire_and_partner": [6, 15], "angle_between_their_shortest_lattice_vectors_deg": 0.0, "wire_strain_percent": 0, "partner_principal_strains_percent": [1.5, -2.4], "wire_thickness_A": 13.5, "partner_thickness_A": 8.8, "wire_atoms_in_a_full_layer": 24, "wire_atoms_added_at_the_interface": 0, "wires_outer_layers": [{"atoms": 24, "spacing_from_the_partners_first_layer_A": 2.03}], "pairs_across_the_interface": {"Co-N": {"shortest_A": 1.83, "within_2.36_A": {"pairs_per_nm2": 7.8, "mean_A": 1.98}}, "Co-Ti": {"shortest_A": 2.67, "within_3.43_A": {"pairs_per_nm2": 9.5, "mean_A": 3.05}}, "Si-N": {"shortest_A": 1.73, "within_2.18_A": {"pairs_per_nm2": 6.9, "mean_A": 1.8}}, "Si-Ti": {"shortest_A": 2.82, "within_3.25_A": {"pairs_per_nm2": 9.5, "mean_A": 3.06}}}, "work_of_separation_J_m2": 1.67, "work_of_adhesion_against_a_perfect_face_J_m2": 1.67, "work_of_parting_one_layer_within_the_wire_J_m2": 3.31, "doubts": ["Some of these results are doubtful; see the notes after them."], "found_by": "learned potentials' searches over translations and the number of the wire's formula units, with the lowest forms relaxed in r²SCAN. The orientation and termination were chosen, and the interface was kept sharp.", "notes_on_the_results": {"doubts": ["It has an electronic state 0.53 eV a cell below the one in which it was relaxed."]}}, "doubts": ["Some of these results are doubtful; see the notes after them."], "in_the_perfect_crystal": [{"form": "in place of Co", "r²SCAN": {"site_without_the_guest": {"neighbours": "7 Si at a mean 2.35 Å and 6 Co at a mean 2.70 Å", "Voronoi_volume_A3": 10.5}, "guest_off_that_site_A": 0.45, "guest_to_neighbours_A": {"Si": [2.25, 2.36, 2.43, 2.56, 2.64, 2.68, 2.7], "Co": [2.34, 2.35, 2.38, 2.62]}, "guest_Voronoi_volume_A3": 11.2, "largest_move_of_the_host_A": 0.31, "guest_Bader_charge_e": -1.01}}], "at_the_interface": [{"form": "in place of Co, 0.6 Å from the plane", "such_places_per_nm2": 0.87, "r²SCAN": {"site_without_the_guest": {"neighbours": "6 Si at a mean 2.37 Å, 5 Co at a mean 2.66 Å and 2 N at a mean 3.08 Å", "Voronoi_volume_A3": 11.3}, "guest_off_that_site_A": 1.28, "guest_to_neighbours_A": {"N": [1.66], "Co": [2.18, 2.27]}, "guest_Voronoi_volume_A3": 11.4, "largest_move_of_the_host_A": 0.51, "guest_Bader_charge_e": 0.35, "segregation_energy_eV": -3.59}}, {"form": "off its site, 0.6 Å from the plane, with one Co site (the tightest) left empty 1.6 Å away", "such_places_per_nm2": 0.87, "r²SCAN": {"site_without_the_guest": {"neighbours": "2 N at a mean 2.07 Å, 5 Si at a mean 2.41 Å, 3 Co at a mean 2.71 Å and 1 Ti at a mean 2.67 Å", "Voronoi_volume_A3": 10.5}, "guest_off_that_site_A": 1.57, "guest_to_neighbours_A": {"N": [1.62], "Co": [1.98, 2.26], "Si": [2.15]}, "guest_Voronoi_volume_A3": 11.8, "largest_move_of_the_host_A": 0.56, "guest_Bader_charge_e": 0.29, "segregation_energy_eV": -3.59}}, {"form": "in place of Co, 0.7 Å from the plane", "such_places_per_nm2": 0.87, "r²SCAN": {"site_without_the_guest": {"neighbours": "6 Si at a mean 2.42 Å, 1 N at a mean 2.50 Å and 5 Co at a mean 2.71 Å", "Voronoi_volume_A3": 11.6}, "guest_off_that_site_A": 0.98, "guest_to_neighbours_A": {"N": [1.67], "Co": [2.2, 2.2]}, "guest_Voronoi_volume_A3": 11.7, "largest_move_of_the_host_A": 0.47, "guest_Bader_charge_e": 0.37, "segregation_energy_eV": -3.59}}, {"form": "off its site, 0.6 Å from the plane, with one Co site left empty 1.6 Å away", "such_places_per_nm2": 0.87, "r²SCAN": {"site_without_the_guest": {"neighbours": "2 N at a mean 2.08 Å, 5 Si at a mean 2.42 Å, 3 Co at a mean 2.73 Å and 1 Ti at a mean 2.70 Å", "Voronoi_volume_A3": 10.7}, "guest_off_that_site_A": 1.61, "guest_to_neighbours_A": {"N": [1.62], "Co": [1.97, 2.36], "Si": [2.14]}, "guest_Voronoi_volume_A3": 11.8, "largest_move_of_the_host_A": 0.61, "guest_Bader_charge_e": 0.32, "segregation_energy_eV": -3.54}}, {"form": "in place of Co, 0.9 Å from the plane", "such_places_per_nm2": 0.87, "r²SCAN": {"site_without_the_guest": {"neighbours": "1 N at a mean 1.83 Å and 5 Si at a mean 2.37 Å", "Voronoi_volume_A3": 10.8}, "guest_to_neighbours_A": {"N": [1.69]}, "guest_Voronoi_volume_A3": 10.9, "largest_move_of_the_host_A": 0.43, "guest_Bader_charge_e": 0.05, "segregation_energy_eV": -3.5}}, {"form": "in place of Co, 1.1 Å from the plane (the roomiest site)", "such_places_per_nm2": 0.87, "r²SCAN": {"site_without_the_guest": {"neighbours": "1 N at a mean 2.00 Å, 6 Si at a mean 2.51 Å and 5 Co at a mean 2.90 Å", "Voronoi_volume_A3": 11.8}, "guest_off_that_site_A": 0.57, "guest_to_neighbours_A": {"N": [1.66]}, "guest_Voronoi_volume_A3": 12.7, "largest_move_of_the_host_A": 0.35, "guest_Bader_charge_e": 0.28, "segregation_energy_eV": -3.48}}], "lowest_form": {"segregation_energy_eV": {"r²SCAN": -3.59, "PBEsol": -3.26, "RPBE": -3.19}, "agreement": "The methods agree on the sign. In r²SCAN, PBEsol and RPBE the interface binds the guest. They span 0.40 eV, or 11% of the largest."}, "structure": {"about": "The lowest form at the interface, relaxed in r²SCAN, in Å, from the guest outwards. The interface is normal to z.", "cell": [[8.764, 0.0, 0.0], [-4.382, 13.147, 0.0], [0.747, -0.185, 22.295]], "atoms": "P 0.00 0.00 0.00; N 0.03 -0.47 1.59; Co -1.00 -1.84 -0.60; Co -1.08 1.98 -0.26; Si -2.39 0.03 -0.13; Si 1.15 -1.79 -1.25; Si 2.69 0.18 -0.25; Si 1.20 2.43 -0.18; N 1.42 2.04 1.56; Si -1.04 -0.93 -2.60; N -1.46 2.07 1.59; Ti -1.46 0.39 2.67; Ti 1.48 0.35 2.67; N -2.86 -0.43 1.50; N 2.92 -0.55 1.36; Ti 0.02 -2.38 2.35; Co -1.93 1.20 -2.55; Si 0.30 1.19 -3.20; Co 2.44 1.22 -2.43; Co 1.17 -0.93 -3.41; N -1.50 -3.17 1.28; N 1.49 -3.32 1.38; Ti -0.03 3.02 2.49; Co 3.40 -2.03 -0.16; Si -3.31 -1.87 -1.26; N 0.01 1.21 3.87; Si -0.96 3.32 -2.31; Co 3.50 2.29 -0.31; Si -3.19 2.50 -1.12; Co 0.21 -4.02 -1.39; N -1.45 -1.46 3.75; Si 3.26 -1.04 -2.55; N 1.44 -1.47 3.75; Si -1.82 -3.98 -0.31; Co -4.15 0.25 -1.42; Ti -2.95 -2.27 2.47; Ti 2.92 -2.29 2.48; Co -1.96 -3.18 -2.53; Si 2.16 -3.98 -0.19; Co 0.13 4.59 -0.50; Si 0.31 -3.19 -3.41; Co 2.48 -3.18 -2.48; Co -3.20 -0.97 -3.46; Ti 2.95 2.94 2.49; Ti -2.92 2.94 2.54; N 0.04 4.70 1.48; Co 1.18 3.45 -3.33; N 2.93 1.21 3.82; N -2.94 1.22 3.82; Ti -4.37 0.40 2.49; Ti -0.01 -0.60 5.04; Si -1.87 0.38 -4.73; N -4.42 2.10 1.48; Co -1.01 -1.87 -4.70; Si -2.18 4.69 -0.15; Si 2.67 4.51 -0.16; Si 2.51 0.40 -4.68; Co -0.99 2.53 -4.59; Si -4.06 1.22 -3.39; N 4.36 -3.10 1.35; N -0.03 -4.07 3.73; Co 0.27 0.34 -5.55; N 1.45 3.81 3.85; N -1.46 3.83 3.83; Ti -1.45 2.10 5.05; N -2.86 4.66 1.47; Ti 1.46 2.09 5.06; Ti -1.45 -4.98 2.42; Co -3.13 3.44 -3.36; Ti 1.45 -4.98 2.57; Ti -2.94 -0.56 4.98; Ti 2.93 -0.58 4.98; N 4.37 -1.42 3.74; Si 1.14 -1.81 -5.54; Ti -1.47 -3.17 4.91; N 0.02 -5.87 1.49; Co 3.36 -1.89 -4.68; Ti 1.46 -3.18 4.95; Si -1.14 -5.44 -2.44; Si 1.14 2.58 -5.45; Co -0.90 -6.12 -0.13; N 2.94 -4.06 3.75; Co 3.37 2.56 -4.63; Co 4.67 -4.08 -1.12; Ti -1.41 5.64 2.46; Co -1.89 5.56 -2.33; Ti 1.43 5.57 2.63; Si 1.07 -6.15 -1.12; Co -4.14 4.64 -1.30; Si 0.30 5.55 -3.10; N -1.45 0.30 6.20; N 1.44 0.31 6.23; Co 1.20 -5.35 -3.36; Co 2.32 5.66 -2.09; Si -1.88 -4.03 -4.71; Si 4.67 -3.25 -3.33; N -0.02 -2.33 6.17; N 2.91 -5.81 1.54; Si 2.50 -4.03 -4.70; Si -3.25 -1.83 -5.55; Si 3.34 -5.40 -2.43; Si -5.49 3.32 -2.45; Si -3.22 2.59 -5.48; Si -1.84 4.77 -4.61; Ti -0.02 4.69 5.05; Co 3.14 -6.14 -0.26; Co 0.27 -4.07 -5.58; Ti 4.38 -4.83 2.35; Co -4.12 0.34 -5.57; N -0.02 2.97 6.29; N -4.39 3.83 3.81; Ti -4.41 2.06 5.03; Si -1.05 -0.99 -6.90; Si 2.49 4.78 -4.61; Co -1.91 1.26 -6.82; N -2.92 -2.33 6.16; N 2.91 -2.34 6.19; Co 0.27 4.73 -5.50; Co 2.46 1.27 -6.80; Ti 4.38 -3.20 4.95; N -0.01 6.45 3.81; Ti -2.93 4.70 5.05; Ti 2.93 4.69 5.06; N -2.92 2.97 6.25; Ti -4.36 5.60 2.48; N 2.91 2.92 6.29; N 4.36 0.28 6.20; Ti -0.10 1.22 7.53; Si -4.06 5.59 -3.29; Si -1.04 3.40 -6.82; N -5.90 4.71 1.55; Si 3.34 -0.99 -6.87; Ti -0.02 -5.86 5.02; Si 0.33 1.21 -7.66; Co -1.93 -3.15 -6.85; Ti 1.47 -1.44 7.51; Ti -1.50 -1.52 7.54; Co -1.02 -6.27 -4.61; Co 1.18 -0.94 -7.74; Co 2.45 -3.15 -6.85; N 5.83 -4.06 3.69; N -2.93 6.42 3.80; Ti -2.92 1.13 7.38; N -1.47 -4.95 6.17; N 1.46 -4.96 6.21; Ti 2.93 1.10 7.51; Ti 2.92 -5.82 4.98; Si 5.46 -6.17 -0.39; Co 4.65 -4.06 -5.57; Co -4.12 4.73 -5.50; Si 1.13 -6.20 -5.48; Si 0.30 -3.20 -7.73; Co 5.56 -5.36 -3.36; Ti -0.04 -4.08 7.37; Co -3.18 -0.95 -7.76; N 5.85 -5.95 1.39; Co 3.39 -6.27 -4.59; N 1.48 5.57 6.23; N -1.49 5.58 6.25; N -0.05 -0.55 8.49; Co 1.20 3.48 -7.68; Ti 1.45 3.77 7.54; Ti -1.44 3.84 7.62; Si -4.04 1.21 -7.67; Ti 4.36 -1.45 7.45; Si -1.07 -5.36 -6.89; N -2.95 -0.59 8.42; N -1.54 2.13 8.57; Co -3.19 3.46 -7.68; N 2.88 -0.62 8.52; Co -1.91 5.64 -6.77; N 4.38 -4.92 6.19; N 1.44 2.05 8.69; Ti 2.94 -4.10 7.54; N 1.40 -3.22 8.45; N -1.43 -3.22 8.52; Co -1.00 -1.89 -9.01; Si -1.84 0.36 -9.08; Si 3.33 -5.37 -6.85; Si 2.54 0.40 -8.97; Co -0.97 2.54 -8.96; Si -5.44 3.43 -6.82; Co 1.18 -5.30 -7.74; N -4.39 5.56 6.30; N -5.83 6.44 3.78; Si 0.33 5.62 -7.65; Ti -4.42 3.73 7.55; Si 4.73 -3.19 -7.73; Ti 5.85 -5.78 4.96; N -4.34 1.88 8.54; Co 3.44 -1.84 -8.99; Ti -0.01 6.47 7.41; N 0.05 4.84 8.58; Co 0.27 0.37 -9.90; Si 5.51 -6.21 -5.47; Si 1.09 -1.73 -9.89; N 4.44 -3.19 8.52; Si 2.52 -4.00 -9.05; Si 1.14 2.66 -9.81; N 2.90 4.61 8.66; Si -1.89 -3.98 -9.24; Si -0.34 -0.89 10.24; Si -1.83 4.77 -8.95; N -2.98 4.64 8.72; N 0.01 -5.72 8.59; Si -4.06 5.61 -7.66; Ti -2.92 6.46 7.55; Ti 5.88 -4.14 7.50; Si 1.15 1.26 10.29; Co 2.04 -0.85 10.26; Co -2.66 -0.82 10.25; Si -3.15 -1.76 -9.99; Si 1.17 -3.03 10.16; Co -4.09 0.42 -9.85; Si -3.21 2.60 -9.85; N 2.95 -5.80 8.49; Co -5.35 2.58 -8.93; Si -3.57 1.31 10.11; Co -6.29 5.65 -6.79; Co 2.00 3.42 10.12; Co -2.26 3.23 10.13; Co 5.58 -5.30 -7.76; Co 0.31 4.78 -9.89; Co -0.99 -6.21 -9.01; Co 0.14 -4.07 -10.22; Co -1.27 -3.17 10.51; Co 2.47 1.36 -10.96; Co -1.83 1.32 -11.11; Co 3.41 -6.21 -8.97; Ti -5.84 6.32 7.67; Si 0.76 5.42 10.16; Si -0.24 3.24 11.13; Si 1.10 -6.11 -9.89; Co 2.42 -3.06 -11.03; Co -4.09 4.71 -9.90; Co 2.06 -5.56 10.12; Co 4.68 -3.96 -10.02; Si -0.35 -5.53 10.37; Si 5.16 -3.09 10.13; N 5.83 -5.84 8.44; Si 4.06 -1.09 11.14; Si -6.25 4.83 -9.05; Si -3.23 5.45 10.29; Co -1.93 5.63 -10.96; Si -4.68 3.25 11.15; Si 5.55 -6.16 -9.91; Si 4.04 -5.56 11.10; Co 6.10 -5.58 10.22; Co -5.50 5.48 11.02"}, "notes_on_the_results": {"doubts": ["r²SCAN gives CoSi moments here that are probably that functional's error, and which have moved its values at such interfaces by up to about 30%. So the other methods are the better guide.", "In r²SCAN, at the interface, the final single point has forces of up to 0.36 eV/Å, so the form may lie somewhat lower.", "In r²SCAN and RPBE, at the interface, the cell without the guest is magnetic, which may be an artefact."]}, "run_times": ["relaxations with the learned potential PET-MAD, which propose the guest's sites, 2 runs (128 to 249 atoms): 101 to 1,001 s each on 16 vCPUs (AMD EPYC, Intel Xeon).", "r²SCAN relaxation, 3 runs (128 atoms): 78 to 173 s each on 8 vCPUs (AMD EPYC).", "r²SCAN single point, with a search for lower electronic states, in the DFT code, 3 runs (128 to 249 atoms): 32 to 436 s each on one H200.", "r²SCAN single point, with a search for lower electronic states, in the DFT code (128 atoms): 451 s on 16 vCPUs (AMD EPYC).", "PBEsol stresses of the perfect crystal, for its lattice, in the DFT code (8 atoms): 11 s on 16 vCPUs (AMD EPYC).", "PBEsol single point, with a search for lower electronic states, in the DFT code (128 atoms): 192 s on 16 vCPUs (AMD EPYC).", "PBEsol single point, with a search for lower electronic states, in the DFT code, 2 runs (128 to 249 atoms): 21 to 32 s each on one H200.", "RPBE stresses of the perfect crystal, for its lattice, in the DFT code (8 atoms): 11 s on 16 vCPUs (AMD EPYC).", "RPBE single point, with a search for lower electronic states, in the DFT code (128 atoms): 225 s on 16 vCPUs (Intel Xeon).", "RPBE single point, with a search for lower electronic states, in the DFT code, 3 runs (128 to 249 atoms): 24 to 195 s each on one H100.", "r²SCAN relaxation (249 atoms): 18 s on one H200.", "r²SCAN relaxation, 12 runs (249 atoms): 250 to 1,818 s each on 16 vCPUs (AMD EPYC, AMD EPYC 9755, Intel Xeon).", "r²SCAN single point, with a search for lower electronic states, in the DFT code, 6 runs (249 atoms): 1,778 to 4,812 s each on 32 vCPUs (AMD EPYC, Intel Xeon).", "PBEsol single point, with a search for lower electronic states, in the DFT code (249 atoms): 32 s on one H100.", "r²SCAN single point, with a search for lower electronic states, in the DFT code, 3 runs (128 to 432 atoms): 42 to 196 s each on one H100.", "r²SCAN relaxation (432 atoms): 20 s on one H100."]}